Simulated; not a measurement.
{"property": "capture of carriers at a defect's level", "host": "4H-SiC", "formula": "SiC", "space_group": "P6_3mc", "defect": "Al on a site of Si next to an interstitial C", "symbol": "Al_Si–C_i", "level": "(0/-1)", "lies_on": "the quasi-cubic site of Si", "series": ["Capture at the levels of Al_Si–C_i in 4H-SiC", "Capture at the (0/-1) level of Al_Si in 4H-SiC, alone and with a neighbouring defect", "Capture at the (0/-1) level of C_i in 4H-SiC, alone and with a neighbouring defect"], "method": "Every value is calculated by DFT, and not measured, in our plane-wave PAW DFT code. Each is under its method's name: the screened hybrid HSE06; DD-r²SCAN, which is r²SCAN with a share of 1/ε∞ = 0.151 of unscreened exact exchange; the middle-range hybrid HISS; or plain r²SCAN, whose gap is too narrow. The cell has 160 sites, on r²SCAN's lattice, with a shifted 2×2×2 k-mesh and smooth cutoffs centred on 390 eV (HSE06, DD-r²SCAN, HISS and r²SCAN). Each charge's start came from a search of many sites, shapes and spins in r²SCAN and HSE06, on an earlier build. HSE06 relaxed those starts. To find two states that a downhill path joins, one charge's structure is then given the other charge and relaxed. Each method relaxed both states at those spins, and followed each along the line through the minima, with closed shells kept unpolarised. Lower electronic states were searched for at both minima's structures, and not at the other points. The points take a looser SCF tolerance than the default, which moved a test's energy by under 0.2 meV. Where the carrier leaves its orbital on the defect, the difference of the two curves is extended as a straight line. Levels have Kumagai and Oba's correction (Phys. Rev. B 89, 195205), and count from that method's own band edges. The ions beyond the cell are added, as a second vibration that a point charge displaces, to the relaxation energies, Huang–Rhys factors, light, barriers and cross-sections. Cross-sections follow Alkauskas, Yan and Van de Walle (Phys. Rev. B 90, 075202), on each method's anharmonic curves. All take HSE06's electron–phonon coupling with the bands within 26 meV of the edge, uncorrected for the cell's charge, and a point charge's Sommerfeld factor at HSE06's harmonic mean mass. That analysis is by our own code. There is no spin–orbit coupling, dispersion term, vibrational entropy or narrowing of the gap by vibrations.", "lab_check": {"result": "This kind missed most of the marks that were set before it was compared with measurements. Only its levels passed. The figures are HSE06's, mostly for Si, Ge and GaN, and no gate oxide or silicon nitride was checked.", "levels": "Passed in HSE06 and DD-r²SCAN, and missed in the other two. 55 of 57 were found, and missed by 0.13 eV on average (10% of the gap), and by up to 0.67. DD-r²SCAN's missed by 0.13, HISS's by 0.18 and r²SCAN's by 0.28. Differences within a host missed by 0.14 eV, which is 90% of their mean size, though those over 0.2 eV had the right sign in 93% of pairs. The only three in oxides (Ga₂O₃ and ZnO) were all about 0.4 eV too shallow (34 to 71% of their depth). HSE06's gaps of GaN and AlN are 8% too narrow, and the other hybrids' 5 to 16% too wide. Oxides' gaps may be further off.", "relaxation_energies": "Missed. 20 were too large by 0.17 eV on average (53% of the measured mean), as an offset and not a factor, and the other hybrids' were larger still. In GaN about 0.07 eV of that comes from how the measured ones are defined. Changes within a host were good to 28%, and those over 0.1 eV had the right sign in 96% of pairs. Ten phonon energies were 37% too low, largely as they leave out the ions beyond the cell.", "light": "Missed. All 16 energies were too low, by 0.45 eV on average (17%; DD-r²SCAN's missed by 12% and HISS's by 11%) and by up to 1.3 in ZnO, though changes over 0.2 eV within a host all had the right sign. Ten widths in GaN were within 11% on average, but their order was unreliable.", "cross_sections": "Missed badly. 30 of 44 got a value. The 16 that release under three times their relaxation energy were off by a median factor of 10, and by up to 10⁵. The other 14 were off by a median factor of about 6,000, and by up to 10¹⁰ or more, nearly all too low, as were all 7 at attractive centres.", "barriers": "Missed. The cross-sections' own had a value for only 11, which missed by 0.02 eV on average, or as much as their size. Of the 16 classical barriers on the curves, 8 were under 0.1 eV, and the rest were 0.12 to 2.3 eV. So a high barrier or a small cross-section here doesn't show that the real capture is slow."}, "known_error": "A random sample, of 69 levels of 25 defects, was repeated in HSE06 in a cell about twice as large, at one k-point. In gaps over 2 eV the levels moved by 0.3% of the gap on average, the relaxation energies by 1.5% of their mean and the barriers by 5% of theirs. In narrower gaps those were 1.3%, 7% and 27%, the last mostly in a few cases. Cross-sections typically moved under twofold, but at worst by over 10⁵ (in Ge). By the later, fuller set of those repeats, about one in nine distances between the minima, and one in seven Huang–Rhys factors, moved by 10% or more. Searching 26 crossings in all coordinates changed their barriers by about 20% of their mean, and lowered 5 by over 0.1 eV. In a small cell, VASP's HSE06 repeated 172 sums of the two relaxation energies to 0.3% of their mean in the wider gaps, and to 0.5% in the narrower. In one more it ended in another electronic state, and was 55% higher. A barrier that rests on an extended curve is rough. Searching 61 defects again, with three times the random moves, found a lower state at 7 of their 183 stable charges (4%).", "definitions": "Q is the mass-weighted distance along the straight line from the higher charge's minimum (x = 0) to the lower's (x = 1). A charge's relaxation energy is its energy at the other's structure above its own minimum. Its phonon energy is from the cell's curvature along Q about that minimum, and its Huang–Rhys factor counts the phonons in its relaxation. A barrier on the curves is the least classical energy at which the two states meet, with the carrier at its band's edge. Tunnelling or a crossing off the line can make a real activation energy far lower, and a repulsive centre's field adds to it. Marcus's is (released − λ)²/4λ, for the mean relaxation energy λ, where the two are within twofold. A capture is inverted if it releases more than the final charge's relaxation energy. Light's energies are vertical ones, between the level and that band's edge. They're given where they lie in the gap and both charges keep the carrier on the defect, and don't show that it glows. A width is at half height, for a Gaussian. It takes one vibration along the line for all those in the cell, and so is narrower than they would give wherever soft and stiff ones both take part. A cross-section is for direct capture by many phonons alone, into one final structure, and is the coefficient over √(3kT/m), with the density-of-states mass. It leaves out capture through excited or hydrogen-like states, other vibrations, Auger capture and light, so a real one can be far larger. The carrier is taken to be in its band, though many oxides trap holes by themselves. A host's atom between the sites, with an empty site beside it, has sometimes just swung aside by about 1 Å, with its bonds whole. A small v is a vacancy.", "band_gap_eV": {"HSE06": 3.14, "DD-r²SCAN": 3.5, "HISS": 3.68, "r²SCAN": 2.61}, "level_above_valence_band_eV": {"HSE06": 2.03, "DD-r²SCAN": 2.21, "HISS": 2.36, "r²SCAN": 1.67}, "distance_between_the_minima_u½Å": {"HSE06": 0.88, "DD-r²SCAN": 0.87, "HISS": 0.89, "r²SCAN": 0.85}, "longest_move_of_an_atom_Å": {"HSE06": 0.08, "DD-r²SCAN": 0.08, "HISS": 0.08, "r²SCAN": 0.08}, "part_of_each_relaxation_energy_from_ions_beyond_the_cell_eV": 0.09, "states": [{"charge": 0, "net_spin_μB": 1, "structure_in_HSE06": "One Al lies on a 4-fold site of Si, with 5 C at 1.94 to 2.17 Å. One C lies 0.67 Å from a 4-fold site of C, with 1 C at 1.28 Å, 2 Si at 1.80 to 1.98 Å and 1 Al at 2.17 Å. Those two atoms are 2.17 Å apart. Of the host's other atoms, these have drawn apart: Si–C from 1.88 to 2.82 Å.", "relaxation_energy_eV": {"HSE06": 0.53, "DD-r²SCAN": 0.55, "HISS": 0.61, "r²SCAN": 0.49}, "phonon_energy_meV": {"HSE06": 70, "DD-r²SCAN": 71, "HISS": 74, "r²SCAN": 68}, "Huang_Rhys_factor": {"HSE06": 7.1, "DD-r²SCAN": 7.2, "HISS": 7.7, "r²SCAN": 6.6}}, {"charge": -1, "net_spin_μB": 0, "structure_in_HSE06": "One Al lies on a 4-fold site of Si, with 5 C at 1.95 to 2.13 Å. One C lies 0.72 Å from a 4-fold site of C, with 1 C at 1.34 Å, 2 Si at 1.79 to 1.87 Å and 1 Al at 2.12 Å. Those two atoms are 2.12 Å apart. Of the host's other atoms, these have drawn apart: Si–C from 1.88 to 2.83 Å.", "relaxation_energy_eV": {"HSE06": 0.53, "DD-r²SCAN": 0.55, "HISS": 0.61, "r²SCAN": 0.49}, "phonon_energy_meV": {"HSE06": 71, "DD-r²SCAN": 73, "HISS": 76, "r²SCAN": 70}, "Huang_Rhys_factor": {"HSE06": 7.0, "DD-r²SCAN": 7.1, "HISS": 7.6, "r²SCAN": 6.4}}], "electron_capture": {"reaction": "Al_Si–C_i(0) + e⁻ → Al_Si–C_i(-1)", "centre": "neutral", "energy_released_eV": {"HSE06": 1.11, "DD-r²SCAN": 1.3, "HISS": 1.32, "r²SCAN": 0.94}, "Marcus's_barrier_eV": {"HSE06": 0.16, "DD-r²SCAN": 0.25, "HISS": 0.21, "r²SCAN": 0.11}, "emitted_light_eV": {"HSE06": 0.58, "DD-r²SCAN": 0.75, "HISS": 0.71, "r²SCAN": 0.45}, "its_width_at_0_K_eV": {"DD-r²SCAN": 0.48, "HISS": 0.51}, "absorbed_light_that_frees_the_carrier_eV": {"HSE06": 1.64, "DD-r²SCAN": 1.84, "HISS": 1.93, "r²SCAN": 1.43}, "direct_multiphonon_cross_section_at_300_K_cm²": {"HSE06": 8.6e-16, "DD-r²SCAN": 2e-16, "HISS": 4.2e-16, "r²SCAN": 2e-15}, "its_range_among_the_hybrids_in_decades": 0.6, "in_HSE06": {"coupling_eV_per_u½Å": 0.097, "coupling_taken_at": "Al_Si–C_i(-1)", "Sommerfeld_factor_at_300_K": 1.0, "coefficient_at_300_K_cm³_per_s": 1.7e-08, "cross_section_cm²": {"150 K": 1e-15, "450 K": 9.6e-16}, "its_activation_energy_near_300_K_eV": 0.0}}, "hole_capture": {"reaction": "Al_Si–C_i(-1) + h⁺ → Al_Si–C_i(0)", "centre": "attractive", "energy_released_eV": {"HSE06": 2.03, "DD-r²SCAN": 2.21, "HISS": 2.36, "r²SCAN": 1.67}, "Marcus's_barrier_eV": {"HSE06": 1.05, "DD-r²SCAN": 1.25, "HISS": 1.26, "r²SCAN": 0.71}, "emitted_light_eV": {"HSE06": 1.5, "DD-r²SCAN": 1.66, "HISS": 1.75, "r²SCAN": 1.18}, "its_width_at_0_K_eV": {"HSE06": 0.47, "DD-r²SCAN": 0.48, "HISS": 0.51, "r²SCAN": 0.45}, "absorbed_light_that_frees_the_carrier_eV": {"HSE06": 2.56, "DD-r²SCAN": 2.76, "HISS": 2.98, "r²SCAN": 2.15}, "doubts_on_the_cross_section": "In HSE06 the capture releases over three times its relaxation energy, where one vibration gives far too little, and other routes usually take over. With the coupling at Al_Si–C_i(-1) instead, HSE06 gives 1.3e-21 cm². An attractive centre often captures much faster through its hydrogen-like states.", "direct_multiphonon_cross_section_at_300_K_cm²": {"HSE06": 8.4e-23, "DD-r²SCAN": 7.1e-24, "HISS": 5.6e-24, "r²SCAN": 6.4e-21}, "its_range_among_the_hybrids_in_decades": 1.2, "in_HSE06": {"coupling_eV_per_u½Å": 0.0022, "coupling_taken_at": "Al_Si–C_i(0)", "Sommerfeld_factor_at_300_K": 13.0, "coefficient_at_300_K_cm³_per_s": 7.6e-16, "cross_section_cm²": {"150 K": 9.7e-23, "450 K": 1.5e-22}, "its_activation_energy_near_300_K_eV": 0.02}}, "agreement_between_methods": {"the_level_lies": {"in the gap's upper half": "HSE06, DD-r²SCAN, HISS and r²SCAN"}, "the_lower_barrier_on_the_curves_is": {"the electron's": "HSE06, DD-r²SCAN, HISS and r²SCAN"}, "the_electron's_capture_is": {"inverted": "HSE06, DD-r²SCAN, HISS and r²SCAN"}, "the_hole's_capture_is": {"inverted": "HSE06, DD-r²SCAN, HISS and r²SCAN"}, "range_of_λ_among_the_hybrids_as_percent_of_its_mean": 14}, "atoms_in_HSE06": {"orbital_that_takes_the_carrier": "By Löwdin's projections at x = 0.5 and one k-point, which can make like atoms differ, it has 27% on C2 (mostly p), 27% on C1 (mostly p), 6% on C6 (mostly p) and 6% on C7 (mostly p), and 5% on the half of the atoms that is furthest from the defect.", "bonds_and_near_distances_that_change_most_Å_from_0_to_-1": ["Si2–C1 1.980 → 1.871", "Si2–C2 1.978 → 1.870", "C1–C2 1.280 → 1.341", "C1–Al1 2.166 → 2.123", "Si2–C7 1.889 → 1.932", "Al1–C2 2.173 → 2.131"], "columns": "atom | place at x = 0, in Å from the defect's middle | move to x = 1, in Å | moments at x = 0 and 1, in μB | Bader charges likewise", "nearest_atoms": ["C1 | -0.66 0.75 -0.42 | 0.06 0.00 -0.06 | 0.24 0.00 | -1.26 -1.54", "Al1 | 0.66 -0.75 0.42 | -0.03 0.01 -0.02 | 0.02 0.00 | 2.38 2.38", "C2 | -1.30 -0.36 -0.42 | 0.03 -0.05 -0.06 | 0.24 0.00 | -1.25 -1.53", "Si1 | -0.95 2.30 0.45 | 0.00 -0.06 0.00 | 0.06 0.00 | 2.89 2.87", "C3 | 0.49 -2.55 -0.28 | 0.01 -0.01 0.01 | 0.01 0.00 | -2.88 -2.88", "C4 | 2.14 0.30 -0.28 | 0.01 -0.01 0.01 | 0.01 0.00 | -2.87 -2.88", "C5 | 0.49 -0.65 2.35 | 0.00 0.00 -0.01 | 0.00 0.00 | -2.91 -2.91", "Si2 | -0.99 0.20 -2.29 | 0.03 -0.02 0.07 | 0.08 0.00 | 2.87 2.91", "C6 | -1.04 2.02 -2.80 | -0.02 0.00 -0.03 | 0.04 0.00 | -2.82 -2.84", "C7 | -2.59 -0.67 -2.80 | -0.01 0.02 -0.03 | 0.04 0.00 | -2.82 -2.83"]}, "curves_in_HSE06": {"columns": "x | Q in u½Å | the cell's energy in eV above its own minimum, of Al_Si–C_i(0) | of Al_Si–C_i(-1). Brackets mark a point that the curve leaves out, as one charge's electrons are changing their state there or before it, and a dash one that wasn't obtained.", "points": ["-2.40 | -2.11 | 2.577 | (4.027)", "-1.76 | -1.55 | 1.397 | (2.951)", "-1.15 | -1.01 | 0.601 | 1.913", "-0.56 | -0.49 | 0.141 | 1.048", "0.00 | 0.00 | 0.000 | 0.444", "0.25 | 0.22 | 0.028 | 0.253", "0.50 | 0.44 | 0.111 | 0.114", "0.75 | 0.66 | 0.249 | 0.029", "1.00 | 0.88 | 0.442 | 0.000", "1.55 | 1.37 | 1.061 | 0.145", "2.12 | 1.86 | 1.957 | 0.609", "2.69 | 2.36 | 3.092 | 1.410", "3.26 | 2.87 | (4.456) | 2.613"]}, "host_crystal": {"primitive_cell_Å": ["3.0779 0.0000 0.0000", "-1.5390 2.6655 0.0000", "0.0000 0.0000 10.0772"], "supercell_matrix": [[0, 4, 0], [2, -1, -1], [-5, -2, 0]], "nearest_image_Å": 12.3, "means_over_directions_in_r²SCAN": {"optical_permittivity": 6.64, "static_permittivity": 10.0, "mean_longitudinal_optical_phonon_meV": 121}, "masses_of_one_band_and_valley_in_HSE06": {"electron": {"density_of_states": 0.35, "harmonic_mean": 0.34}, "hole": {"density_of_states": 1.6, "harmonic_mean": 0.68}}}, "run_times": ["HSE06 relaxation and search for lower electronic states in our DFT code, 3 runs (161 atoms): 21 to 24 s each on one H100.", "HSE06 in our DFT code: both charges' relaxations, the points of both curves, and the searches for lower electronic states (161 atoms): 161 s on one H100.", "HSE06 relaxation of the perfect supercell, and band edges in the primitive cell, in our DFT code (160 atoms): 12 s on one H200.", "HSE06 electron–phonon couplings with the band edges in our DFT code (161 atoms): 93 s on one H100.", "DD-r²SCAN in our DFT code: both charges' relaxations, the points of both curves, and the searches for lower electronic states (161 atoms): 223 s on one H100.", "DD-r²SCAN relaxation of the perfect supercell, and band edges in the primitive cell, in our DFT code (160 atoms): 15 s on one H100.", "HISS in our DFT code: both charges' relaxations, the points of both curves, and the searches for lower electronic states (161 atoms): 224 s on one H100.", "HISS relaxation of the perfect supercell, and band edges in the primitive cell, in our DFT code (160 atoms): 33 s on one H200.", "r²SCAN in our DFT code: both charges' relaxations, the points of both curves, and the searches for lower electronic states (161 atoms): 1,296 s on 32 vCPUs (Intel Xeon Platinum 8488C).", "r²SCAN relaxation of the perfect supercell, and band edges in the primitive cell, in our DFT code (160 atoms): 17 s on 32 vCPUs (AMD EPYC)."]}